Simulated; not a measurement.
{"formula": "Ta6Cu8Be15", "space_group": "Fm-3m", "property": "optical response and colour of a metal", "method": {"name": "r²SCAN", "program": "dft", "known_error": "In our tests on 21 metals, its reflectance near 633 nm missed the measured one by 4 percentage points in the median, but by 19 to 28 in copper, TiN and AuAl₂, and in an earlier test by 38 in VN."}, "notes": ["The spectrum is that of independent particles, without local fields or spin–orbit coupling. The free electrons' damping isn't calculated, but taken as 0.1 eV. The transitions between bands are smeared by 0.1 eV, and their lifetimes, which would smooth peaks and dips, are left out.", "A reflectance is a flat surface's at normal incidence, and the colour is that of its mirror reflection in daylight. They and ε are means over polarisations. The film is free-standing and has that mean ε, and the sunlight is AM1.5G. The sphere is far smaller than the wavelength, and a value for a range is a mean over photon energy. The dip is the lowest clear local minimum from 390 to 750 nm, and its place is only rough.", "r²SCAN puts the filled d bands of Cu too high, so any transitions from them begin too low, in a true metal by some tenths of an eV."], "caution": "Some of these results are doubtful; see the notes after them.", "values": {"unscreened_plasma_energy_of_free_electrons_eV": null, "lowest_plasmon_eV": null, "interband_onset_eV": null, "reflectance_percent": {"450 nm": 51, "550 nm": 57, "633 nm": 58, "650 nm": 59}, "permittivity_at_633_nm": {"ε1": -2.8, "ε2": 22}, "dip_in_reflectance": {"wavelength_nm": 470, "reflectance_percent": 49}, "interband_ε2": {"0.5 eV": 91, "0.75 eV": 42, "1 eV": 62, "1.25 eV": 42, "1.5 eV": 38, "2 eV": 22, "3 eV": 17, "5 eV": 7.7}, "plasmonic_quality_−ε1/ε2_at_633_nm": 0.13, "colour_CIELAB": {"L*": 80, "a*": 0, "b*": 5, "C*": 5}, "sunlight_absorbed_by_an_opaque_piece_percent": 40, "daylight_through_a_10_nm_film_percent": 21, "absorption_of_a_small_sphere_in_water_um2_per_um3": {"400 to 700 nm": 14, "700 to 1350 nm": 3.6}, "mean_interband_ε2_from_800_to_2500_nm": 51}, "structure": {"cell": {"a": 10.759}, "sites": [["Ta", "24e", 0.3071, 0, 0], ["Cu", "32f", 0.1227, 0.1227, 0.1227], ["Be", "4a", 0, 0, 0], ["Be", "24d", 0, 0.25, 0.25], ["Be", "32f", 0.3271, 0.3271, 0.3271]], "relaxed_in": "r²SCAN", "starting_structure": "a calculated one from the Materials Project"}, "ground_state": {"method": "r²SCAN", "program": "dft", "energy_above_hull_meV_per_atom": 0, "magnetic_order": "none"}, "notes_on_the_results": {"notes": ["In this method it is a semimetal, whose few free carriers depend on how the Fermi level is smeared. Their plasma energy comes out about 1.4 eV, which is too rough to count as a value, and the plasmon gets none either.", "The mean ε₂ of the transitions between bands is already over 1 at 0.3 eV, the lowest energy that is looked at, so no onset is given.", "Between 0.5 and 5 eV, a small sphere of it in water absorbs with its most prominent peak at 4.27 eV, where its cross-section for each volume is 53 μm² per μm³ and ε is −1.1 + 7.9i. The sphere's plasmon needs ε₁ near −3.5 and a small ε₂.", "The remaining notes are on the crystal's structure and ground state.", "The ground state's bands, in r²SCAN, touch or overlap only slightly, and that functional can close a real gap."]}, "run_times": {"this_property": ["r²SCAN single point with independent-particle optics (29 atoms, 6×6×6 k-mesh, 266 bands, k·p interpolation between the k-points): 87 s on 4 vCPUs (AMD EPYC)."]}}